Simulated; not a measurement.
{"formula": "LiNbO3", "space_group": "R3c", "property": "a dopant's or impurity's charge states, levels and formation energy", "of": {"defect": "Ta on Li's site"}, "series": ["Guests on Li's site in LiNbO3 (R3c)", "Ta on Li's site in different crystals"], "results": {"r²SCAN": {"method": {"name": "r²SCAN supercell at one k-point, searched from several starting structures in PBEsol, corrected for its size, and set against HSE06's band edges, with the energies of the states that are stable or nearly so from a larger supercell of 190 atoms", "program": "VASP 6.6.1 for the supercells and the alignment of the band edges, and our DFT code for the host's permittivities, gap in HSE06 and competing phases, with our own scripts for the search, the relaxations and the size correction", "known_error": "As it's run here, against 33 measured levels of 4d and 5d metals on a site (21 in Si or Ge), this method was 0.18 eV off on average, or 14% of the gap (35% at worst), and mostly too high, where guessing mid-gap is 26% off. Any that it didn't find in the gap (5) count as at its edge. That passed our mark. The tests of the method as it's run here weren't blind: the calculation, and our rules for which values count, were refined after results on those cases had been seen, though nothing was fitted to them. Formation energies were checked only for 8 interstitial 3d metals in Si, and were 0.43 eV (16%) from measured ones on average, and mostly too low.", "formation_energies": "They are VASP's, all lowered by 0.24 eV, which is our DFT code's difference from it on single points at a charge of +4, each with its own elements. That is because VASP's PAW files here are lighter."}, "values": {"host_band_gap_in_HSE06_eV": 5.03, "stable_charges": [4, 3, 2, 1], "further_charges_may_be_stable": true, "transition_levels": [{"charges": "+4/+3", "rests_on": "the carrier's orbital in the distorted cell without it, which avoids self-interaction", "above_valence_band_eV": 4.08, "below_conduction_band_eV": 0.95, "kind": "electron localised at the defect"}, {"charges": "+3/+2", "above_valence_band_eV": null, "below_conduction_band_eV": null}, {"charges": "+2/+1", "above_valence_band_eV": null, "below_conduction_band_eV": null}], "formation_energy_with_fermi_level_at_valence_band_top_eV": {"+4": -14.6, "+3": -10.52, "+2": -6.09, "+1": null}, "formation_energy_with_fermi_level_in_mid_gap_eV": -4.54, "growth_for_these_energies": {"favours_the_defect": "most", "chemical_potentials_from_elements_at_0_K_eV": {"Ta": -2.05, "Li": -2.02}, "in_equilibrium_with": ["solid LiNbO₂ from the Materials Project", "solid LiNb₃O₈ from the Materials Project", "solid LiTaO₃ from the Materials Project"]}, "unpaired_electrons": {"+4": 0, "+3": 1, "+2": 0}}, "bader_charges": {"method": "Bader's partition of r²SCAN's density in our DFT code, on VASP's structures and spins, in units of e. They are usually much smaller than formal charges.", "by_the_cell's_charge": {"+4": {"guest": 3.03, "atom_that_it_replaces": 0.91, "nearest_neighbours": [{"element": "O", "count": 6, "mean_charge": -1.28, "in_the_perfect_crystal": -1.26}]}, "+2": {"guest": 2.68, "atom_that_it_replaces": 0.91, "nearest_neighbours": [{"element": "O", "count": 6, "mean_charge": -1.31, "in_the_perfect_crystal": -1.26}]}}}, "second_code": {"method": "Our DFT code repeated the stable states in r²SCAN as single points on VASP's structures and spins, with its own PAW files and its own energies of the elements. It then searched each for a lower electronic state, with the spin free and the atoms held. The structures, the band edges, any change in a larger supercell and any hydrogen-like estimate are taken from the first calculation, so those aren't checked. For a localised carrier only the closed shell at its structure was repeated, since its energy is taken from that.", "levels_above_valence_band": {"(+4/+3)": {"VASP_eV": 4.08, "dft_eV": 4.17, "difference_as_percent_of_the_gap": 1.9}}, "formation_energy_from_the_elements_in_mid_gap": {"VASP_eV": -4.34, "dft_eV": -4.58, "difference_as_percent": -5.5}, "search_by_charge": {"+4": "It found no state more than 0.05 eV lower.", "+2": "It found no state more than 0.05 eV lower."}}}, "HSE06": {"method": {"name": "HSE06 supercell at one k-point, with the atoms relaxed from where r²SCAN left them after a search in PBEsol, and corrected for its size, with r²SCAN's changes of energy in a larger supercell of 190 atoms", "program": "Our DFT code, after the semilocal runs in VASP 6.6.1, with our own scripts for the search, the relaxations and the size correction", "known_error": "As it's run here, against 33 measured levels of 4d and 5d metals on a site (21 in Si or Ge), this method was 0.12 eV off on average, or 10% of the gap (32% at worst), and mostly too high, where guessing mid-gap is 26% off. Any that it didn't find in the gap (6) count as at its edge. That passed our mark. The tests of the method as it's run here weren't blind: the calculation, and our rules for which values count, were refined after results on those cases had been seen, though nothing was fitted to them."}, "values": {"host_band_gap_eV": 5.13, "stable_charges": null, "transition_levels": [{"charges": "+4/+3", "above_valence_band_eV": 4.13, "below_conduction_band_eV": 1.0}, {"charges": "+3/+2", "above_valence_band_eV": 4.55, "below_conduction_band_eV": 0.58}, {"charges": "+2/+1", "above_valence_band_eV": null, "below_conduction_band_eV": null}, {"charges": "+1/0", "above_valence_band_eV": null, "below_conduction_band_eV": null}]}}, "DD-RSH-CAM": {"method": {"name": "DD-RSH-CAM supercell at one k-point, with the atoms relaxed from where r²SCAN left them after a search in PBEsol, and corrected for its size, with r²SCAN's changes of energy in a larger supercell of 190 atoms", "program": "Our DFT code, after the semilocal runs in VASP 6.6.1, with our own scripts for the search, the relaxations and the size correction", "known_error": "As it's run here, against 31 measured levels of 4d and 5d metals on a site (21 in Si or Ge), this method was 0.17 eV off on average, or 13% of the gap (32% at worst), and mostly too high, where guessing mid-gap is 25% off. Any that it didn't find in the gap (6) count as at its edge. That passed our mark. It gave no value for 2 more. The tests of the method as it's run here weren't blind: the calculation, and our rules for which values count, were refined after results on those cases had been seen, though nothing was fitted to them."}, "values": {"host_band_gap_eV": 6.19, "stable_charges": null, "transition_levels": [{"charges": "+4/+3", "above_valence_band_eV": 4.8, "below_conduction_band_eV": 1.39}, {"charges": "+3/+2", "above_valence_band_eV": 5.35, "below_conduction_band_eV": 0.85}, {"charges": "+2/+1", "above_valence_band_eV": null, "below_conduction_band_eV": null}, {"charges": "+1/0", "above_valence_band_eV": null, "below_conduction_band_eV": null}], "capture_of_a_carrier": {"charge_before": 3, "captures": "hole", "zero_phonon_line_eV": 4.8, "relaxation_energy_eV": 0.79, "mean_phonon_energy_meV": 96, "huang_rhys_factor": 8.2, "classical_barrier_to_nonradiative_capture_eV": 5.07, "emission_peak_if_radiative_eV": 4.01, "emission_width_at_300_K_eV": 0.67}}}}, "formation_energy_from_the_elements_in_mid_gap": {"about": "The guest comes from its element at 0 K, and any atom that it replaces returns to its own, so no compound limits their chemical potentials. The Fermi level is in the middle of HSE06's gap, and each method has its own lowest charge there. The elements have r²SCAN's structures and magnetic orders in each method, but for weak moments and moves worth under 0.05 eV, and any change that r²SCAN found in a larger supercell is added in each. Unless it's noted otherwise, the r²SCAN and rev-vdW-DF2 values are VASP's, shifted by our DFT code's difference from it on single points in r²SCAN. The HSE06 value comes from the same code and supercells as its levels, with no dispersion forces. The rev-vdW-DF2 value comes from single points in VASP on r²SCAN's structures and spins, at each charge within 0.5 eV of the lowest in r²SCAN. HSE06's and rev-vdW-DF2's formation energies haven't been checked against measurements. HSE06's value rests on elemental Ta, and a hybrid is poorly suited to a metal with partly filled d bands. The shift of VASP's values is 0.24 eV downwards.", "r²SCAN": {"program": "VASP, shifted towards our DFT code", "charge": 4, "energy_eV": -4.58}, "HSE06": {"program": "our DFT code", "charge": 4, "energy_eV": -4.52, "by_charge_with_fermi_level_at_valence_band_top_eV": {"+4": -14.78, "+3": -10.65, "+2": -6.1}}, "rev-vdW-DF2": {"program": "VASP, shifted towards our DFT code", "charge": 4, "energy_eV": -4.01}, "agreement": {"on_the_sign": "they agree", "spread_eV": 0.57, "spread_as_percent_of_the_mean_size": 13}}, "explaining_quantities": {"about": "These are for the first supercell, and the charges that came out stable, except those whose energy is only an estimate. Each functional relaxes from the last one's structure, and stops once it's predicted to gain under 8 meV more (16 in r²SCAN, after its first step), so distances may be a few hundredths of an Å off its own minimum, or still the last one's. One k-point can split bonds that should be equal, by as much as 6% for a soft centre in a narrow gap, and so a splitting of that size doesn't show a real distortion. A guest's move off its site may be false too. Orbitals are Kohn–Sham ones at the supercell's one k-point, which misses the band edges, and count from that functional's own valence-band top with no correction for the cell's charge, so they aren't transition levels. The nearest atoms needn't all be bonded.", "host_band_edges_on_r²SCAN's_structure_with_the_mean_potentials_aligned": {"r²SCAN": {"valence_band_top_eV": 0.0, "conduction_band_bottom_eV": 3.94}, "HSE06": {"valence_band_top_eV": -0.71, "conduction_band_bottom_eV": 4.32}}, "host_static_permittivity_in_r²SCAN_principal_values": [24.3, 39.6, 39.6], "r²SCAN": {"moments_and_shares": "within VASP's atomic spheres", "nearest_atoms_of_the_replaced_atom_Å": {"O": [2.03, 2.03, 2.03, 2.23, 2.23, 2.23]}, "by_charge": {"+4": {"nearest_atoms_Å": {"O": [1.93, 1.93, 1.93, 2.08, 2.08, 2.09]}, "guest_off_its_site_Å": 0.02, "largest_move_of_a_host_atom_Å": 0.2, "the_cell's_moment_μB": 0, "highest_filled_orbital": {"eV": -0.08, "percent_on_the_guest": 0}, "lowest_empty_orbital": {"eV": 3.61, "percent_on_the_guest": 1}}, "+3": {"nearest_atoms_Å": {"O": [1.93, 1.93, 1.94, 2.05, 2.06, 2.07]}, "guest_off_its_site_Å": 0.05, "largest_move_of_a_host_atom_Å": 0.21, "percent_of_the_trapped_carrier_on_the_guest": 0}, "+2": {"nearest_atoms_Å": {"O": [2.0, 2.01, 2.01, 2.07, 2.09, 2.09]}, "guest_off_its_site_Å": 1.64, "largest_move_of_a_host_atom_Å": 0.3, "the_cell's_moment_μB": 0, "highest_filled_orbital": {"eV": 2.94, "percent_on_the_guest": 22}, "lowest_empty_orbital": {"eV": 3.8, "percent_on_the_guest": 2}}}}, "HSE06": {"moments_and_shares": "Hirshfeld's and Voronoi's, in our DFT code", "nearest_atoms_of_the_replaced_atom_Å": {"O": [2.06, 2.06, 2.06, 2.24, 2.25, 2.25]}, "by_charge": {"+4": {"is_settled": false, "nearest_atoms_Å": {"O": [1.92, 1.93, 1.93, 2.06, 2.07, 2.07]}, "guest_off_its_site_Å": 0.05, "largest_move_of_a_host_atom_Å": 0.2, "the_cell's_moment_μB": 0, "highest_filled_orbital": {"eV": -0.07, "percent_on_the_guest": 0}, "lowest_empty_orbital": {"eV": 4.88, "percent_on_the_guest": 1}}, "+3": {"is_settled": false, "nearest_atoms_Å": {"O": [1.92, 1.94, 1.94, 2.04, 2.05, 2.09]}, "guest_off_its_site_Å": 0.07, "largest_move_of_a_host_atom_Å": 0.22, "the_cell's_moment_μB": 1, "moment_on_the_guest_μB": 0.0, "highest_filled_orbital": {"eV": 3.79, "percent_on_the_guest": 0}, "lowest_empty_orbital": {"eV": 4.99, "percent_on_the_guest": 4}}, "+2": {"is_settled": false, "nearest_atoms_Å": {"O": [2.03, 2.03, 2.03, 2.05, 2.06, 2.06], "Nb": [2.53]}, "guest_off_its_site_Å": 1.66, "largest_move_of_a_host_atom_Å": 0.28, "the_cell's_moment_μB": 0, "highest_filled_orbital": {"eV": 3.27, "percent_on_the_guest": 22}, "lowest_empty_orbital": {"eV": 5.08, "percent_on_the_guest": 1}}}}, "DD-RSH-CAM": {"moments_and_shares": "Hirshfeld's and Voronoi's, in our DFT code", "nearest_atoms_of_the_replaced_atom_Å": {"O": [2.08, 2.08, 2.08, 2.25, 2.26, 2.26]}, "by_charge": {"+4": {"is_settled": false, "nearest_atoms_Å": {"O": [1.92, 1.92, 1.92, 2.05, 2.06, 2.06]}, "guest_off_its_site_Å": 0.06, "largest_move_of_a_host_atom_Å": 0.2, "the_cell's_moment_μB": 0, "highest_filled_orbital": {"eV": -0.06, "percent_on_the_guest": 0}, "lowest_empty_orbital": {"eV": 5.95, "percent_on_the_guest": 1}}, "+3": {"is_settled": false, "nearest_atoms_Å": {"O": [1.92, 1.93, 1.94, 2.03, 2.03, 2.07]}, "guest_off_its_site_Å": 0.09, "largest_move_of_a_host_atom_Å": 0.21, "the_cell's_moment_μB": 1, "moment_on_the_guest_μB": 0.0, "highest_filled_orbital": {"eV": 3.83, "percent_on_the_guest": 0}, "lowest_empty_orbital": {"eV": 6.07, "percent_on_the_guest": 4}}, "+2": {"is_settled": false, "nearest_atoms_Å": {"O": [2.03, 2.03, 2.03, 2.03, 2.04, 2.04], "Nb": [2.52]}, "guest_off_its_site_Å": 1.65, "largest_move_of_a_host_atom_Å": 0.28, "the_cell's_moment_μB": 0, "highest_filled_orbital": {"eV": 3.56, "percent_on_the_guest": 22}, "lowest_empty_orbital": {"eV": 6.15, "percent_on_the_guest": 1}}}}}, "structure": {"host": {"relaxed_in": "r²SCAN", "relaxed_by": "our DFT code", "cell": {"a": 5.138, "c": 13.884}, "sites": [["Li", "6a", 0, 0, 0], ["Nb", "6a", 0, 0, 0.2181], ["O", "18b", 0.0448, 0.3435, 0.2812]], "starting_structure": "a measured one from the Crystallography Open Database"}, "defect_in_r²SCAN": {"supercell_vectors_Å": [[-5.138, -8.899, 0.0], [-10.275, 0.0, 0.0], [-5.138, -2.966, -9.256]], "the_16_nearest_atoms_from_the_guest_by_charge_Å": {"+4": [["O", 1.77, 0.03, -0.77], ["O", -0.87, -1.55, -0.76], ["O", -0.92, 1.52, -0.76], ["O", 0.88, 1.21, 1.44], ["O", 0.6, -1.37, 1.45], ["O", -1.5, 0.16, 1.45], ["Nb", 0.0, 0.0, 3.12], ["Nb", -0.05, -3.14, 0.66], ["Nb", 2.74, 1.54, 0.66], ["Nb", -2.7, 1.61, 0.66], ["O", 1.55, -2.83, -0.74], ["O", 1.66, 2.77, -0.74], ["O", -3.24, 0.07, -0.75], ["O", 0.66, 1.55, -3.07], ["O", 1.0, -1.35, -3.07], ["O", -1.68, -0.2, -3.07]], "+3": [["O", -0.85, -1.53, -0.8], ["O", -0.9, 1.52, -0.79], ["O", 1.77, 0.04, -0.8], ["O", -1.48, 0.16, 1.42], ["O", 0.62, -1.37, 1.4], ["O", 0.9, 1.22, 1.41], ["Nb", -0.02, 0.0, 3.06], ["Nb", -2.7, 1.65, 0.59], ["Nb", 2.76, 1.54, 0.62], ["Nb", -0.05, -3.16, 0.61], ["O", -3.21, 0.07, -0.79], ["O", 1.58, -2.81, -0.76], ["O", 1.67, 2.78, -0.77], ["O", 1.0, -1.35, -3.1], ["O", 0.67, 1.55, -3.1], ["O", -1.67, -0.18, -3.12]], "+2": [["O", -0.92, 1.55, 0.88], ["O", 1.81, 0.03, 0.86], ["O", -0.87, -1.58, 0.88], ["O", -1.64, -0.16, -1.26], ["O", 0.96, -1.36, -1.26], ["O", 0.7, 1.51, -1.27], ["Nb", 0.02, 0.0, -2.59], ["Li", -2.63, 1.54, -0.69], ["Li", 2.65, 1.51, -0.68], ["Li", -0.01, -3.06, -0.69], ["Nb", 0.09, 3.13, -0.04], ["Nb", -2.75, -1.51, -0.03], ["Nb", 2.69, -1.64, -0.02], ["O", -3.27, 0.03, 0.94], ["O", 1.67, 2.81, 0.94], ["O", 1.62, -2.86, 0.94]]}}}, "notes": {"on all the methods": ["Charges from +4 to +2 were calculated, in a supercell of 80 atoms whose images lie 10.3 Å apart. There, at one mean-value k-point, away from Γ, VASP relaxed 44 defect structures with PBEsol, and then, with r²SCAN, the best at each charge that the defect held. A relaxation stops, often at its first step in the second functional, once it is predicted to gain under 4 meV more in the first or 8 meV in the second (16 after its first step), and that gain is counted. One that runs out of steps may have up to 50 meV left. The size correction (after Kumagai and Oba) uses a static permittivity of 24 to 40 by axis. Of the structures in PBEsol, 28 began from random distortions, at charges of +4, +3 and +2, and seven of these came to no usable end. Where PBEsol left other forms near the best there, the lowest few were relaxed in r²SCAN too. Last, two in PBEsol began from the best structure of a nearby charge. That stage, with its finds carried to nearby charges, lowered the first supercell's own state by 0.50 eV at +2.", "Only the nearest neighbours are listed, so longer bonds may be left out.", "Every value leaves out spin–orbit coupling, which in r²SCAN narrows the host's gap by 0.04 eV (1%). It is strong in the 5d shell of Ta, so any level or spin that involves that shell is less sure.", "The host was relaxed with its symmetry kept. On a coarser k-mesh that both codes took, VASP's gap with the supercell's PAW files differs from our DFT code's in HSE06 by −0.108 eV (−2.2%), and in DD-RSH-CAM by −0.125 eV (−2.1%). The conduction-band bottom is set by our DFT code's gap, so depths below it from VASP's cells would change by as much against VASP's own.", "DD-RSH-CAM's share of exact exchange comes from the electronic permittivity in r²SCAN, and wasn't made self-consistent. Fitted to the screening in the random-phase approximation on r²SCAN's bands, its inverse range is 1.40 Å⁻¹.", "The search can still miss a lower structure. In 91 settled defects of a random sample, twelve further random starting structures at each charge that they held lowered the least energy at some Fermi level by over 0.1 eV in 11, in r²SCAN's first supercell. The median of those falls was 0.4 eV (17% of the gap), and the largest 1.9 eV. Counting unstable charges too, 27 of 424 states fell by over 0.1 eV. This record's values include no such further random structures.", "To scale any error here, 0.1 eV is 2% of this crystal's gap in HSE06. The tests and other runs of ours that the methods' notes cite mostly used earlier builds of the programs."], "on r²SCAN": ["Aligned by the mean electrostatic potential, HSE06's valence-band top lies 0.71 eV below r²SCAN's, and its conduction-band bottom 0.38 eV above r²SCAN's, whose gap is 3.94 eV with the supercell's settings. Unless it is said below, a deep level stays put while those edges move, so its depth changes by that edge's shift.", "With r²SCAN, VASP also relaxed the states that are stable or nearly so in a larger supercell, of 190 atoms whose images lie 13.7 Å apart, and corrected them likewise. That changed their energies by +0.14 eV at +4, +0.14 eV at +3, +0.07 eV at +3 with the electron trapped and +0.16 eV at +2. The results include those changes, while the structures and the relaxation that follows a capture are the first cell's. Any other charge takes the change of the nearest one that was repeated without a trapped carrier. Counting from the valence-band top, the first cell alone gave (+4/+3) at 4.15 eV; (+3/+2) at 4.34 eV; (+2/+1) not settled; (+1/0) not settled. A still larger cell might move the formation energy by up to as much again, either way.", "At the level (+4/+3) the electron is localised on a single Nb (one with 6 O neighbours). Its energy is taken from the orbital that it fills, in the distorted cell with that orbital empty, since r²SCAN would spread it out, and moves with the conduction-band bottom from r²SCAN to HSE06. The level (+3/+2) isn't settled, since if the localised electron comes out too deep, it comes out too near the conduction band. The crossing (+4/+2) doesn't depend on that, and lies 4.25 eV above the valence-band top. The level (+2/+1) isn't settled: at a charge of +1, its electron might trap itself in so polar a crystal, and no distortion that would trap it was calculated. It isn't known whether the defect can turn negative.", "At a charge of +4, it has 6 O at 1.93 to 2.09 Å, where Li had 6 O at 2.05 to 2.24 Å. At a charge of +2, it has 6 O at 2.00 to 2.09 Å, where Li had 6 O at 2.05 to 2.24 Å (of which 3 O are now 3.66 Å away), and lies 1.6 Å off the site. At a charge of +3 the defect has the localised electron. 56% of its orbital is on one Nb, with 16% in all on two more Nb nearby. The first Nb's 6 bonds to O, of 1.94 to 2.08 Å, lengthen by between 0.00 and 0.09 Å.", "Of that relaxation, 0.50 eV is the correction for the cell's size, mostly for the ions' polarisation beyond it. The motion and its forces are only those within the cell. By the forces that set off that motion, the phonons' mean energy is 91 meV, and so the Huang–Rhys factor is 8.9. That makes the band 0.64 eV wide at half its height in the cold, and 0.66 eV at 300 K. The two states' parabolas cross 3.3 eV up, which is the classical barrier to capture without light. Any error in HSE06's gap passes into these energies. Stiff modes rule the phonons' mean energy, so the Huang–Rhys factor is a lower bound. This isn't the light of a transition within Ta's own d or f shells, which wasn't calculated. The hole is taken from its band's edge, though by this method it first traps itself in this crystal, by 0.74 eV, which would lower the zero-phonon line by as much. In our tests of an earlier version of this method in GaN, emission peaks were 0.15 to 0.9 eV too low, or 4 to 26% of its gap.", "Where Ta has a partly filled d or f shell, its levels are less sure, since r²SCAN misplaces such a shell.", "These further numbers aren't settled. With a calculated band mass of 1.1 free-electron masses, a hydrogen-like model would bind the electron at a charge of +1 by roughly 0.053 eV.", "By this method an electron also traps itself in the perfect crystal, by 0.37 eV, so no more than the rest of its depth binds it to the defect. Whether a charge more negative than +1 is stable isn't known, since that turns on an energy that this method can't give.", "These numbers aren't settled, and are only for information. With the Fermi level at the valence-band top, the formation energy came out at −1.12 eV or less at a charge of +1 and 3.90 eV or less at 0. A bound isn't a run's energy, but that of the next charge with a weakly bound carrier added. Counted from the valence-band top, the runs put the level (+3/+2) at 4.43 eV.", "O₂ is taken as no richer than at 1000 K and 1 bar, and all else is at 0 K. With the Fermi level less than 3.65 eV above the valence-band top its energy is below zero, so it would form until it had pushed the Fermi level back.", "The charge +3 is stable by only 0.18 eV, which is within this method's error, so it may not be stable at all. In such a compound of Nb, HSE06's gap may be too wide as well as too narrow, and the levels' depths err with it. The edges' error also passes into the formation energies of charged states, and of those with a shallow or localised carrier.", "The chemical potentials rest on energies at 0 K in r²SCAN, by our DFT code, of the elements, the host and any competing phases, each relaxed within its symmetry and searched for lower magnetic states in small cells. Those phases were picked from lists of known and predicted crystals by earlier calculations and learned potentials' estimates, so one may have been missed. Unmeasured cells that seem to be only the host with a little of the guest weren't counted."], "on HSE06": ["Our DFT code then relaxed the perfect cell and four of the defect's structures in HSE06, on the same lattice. The perfect cell's atoms moved by up to 0.06 Å, which gained 0.96 eV, and the defect's structures were given the same moves beforehand. The valence-band top and the gap of 5.13 eV are HSE06's by our DFT code for the crystal's own cell, whose atoms were relaxed likewise, but on a k-mesh and with its symmetry kept. That widened the gap by 0.10 eV.", "At each structure's end our DFT code searched for a lower electronic state, with the net spin free. The atoms were held in that search, so it can miss a state that is lower only once they have moved. For the states that count it found none more than 0.03 eV lower.", "With r²SCAN, VASP also relaxed the states that are stable or nearly so in a larger supercell, of 190 atoms whose images lie 13.7 Å apart, and corrected them likewise. That changed their energies by +0.14 eV at +4, +0.07 eV at +3 and +0.16 eV at +2. HSE06 wasn't run in that cell, and its energies at those charges are given the same changes. Any other charge takes the change of the nearest one that was repeated without a trapped carrier. Where its own electron is spread and not trapped, that state takes the change of the one without it.", "It isn't known whether the defect can turn negative.", "That study's energy at a charge of +3 isn't plain r²SCAN's, whose self-interaction tends to spread a carrier. The trapped electron's energy is taken from its orbital, as calculated in the same structure without that carrier. Not all of that study's levels are settled.", "At a charge of +4, it has 6 O at 1.92 to 2.07 Å, where Li had 6 O at 2.09 to 2.26 Å. At a charge of +3, with one unpaired electron and 57% of the atoms' spin on one Nb, it has 6 O at 1.92 to 2.09 Å, where Li had 6 O at 2.09 to 2.26 Å. At a charge of +2, it has 6 O at 2.03 to 2.06 Å, where Li had 6 O at 2.09 to 2.26 Å (of which 3 O are now 3.70 Å away), and lies 1.7 Å off the site.", "The defect's own relaxation in HSE06 gained 0.16 eV at +4, 0.19 eV at +3 and 0.10 eV at +2. With self-interaction taken out, the study in r²SCAN traps an electron 0.95 eV from the conduction-band bottom, at a charge of +3. Methods can differ by half an eV or more on such a carrier, even on one structure.", "Of that relaxation, 0.17 eV is the correction for the cell's size, mostly for the ions' polarisation beyond it. The motion and its forces are only those within the cell. By the forces that set off that motion, the phonons' mean energy is 92 meV, and so the Huang–Rhys factor is 6.8. That makes the band 0.56 eV wide at half its height in the cold, and 0.58 eV at 300 K. The two states' parabolas cross 5.0 eV up, which is the classical barrier to capture without light. Any error in HSE06's gap passes into these energies. Stiff modes rule the phonons' mean energy, so the Huang–Rhys factor is a lower bound. This isn't the light of a transition within Ta's own d or f shells, which wasn't calculated. This hybrid's light, as it's calculated here, wasn't checked against measurement.", "Where Ta has a partly filled d or f shell, its levels are less sure, since its starting structures and spins come from semilocal functionals, and a hybrid too can misplace such a shell.", "In such a compound of Nb, HSE06's gap may be too wide as well as too narrow, and the levels' depths err with it."], "on DD-RSH-CAM": ["Our DFT code then relaxed the perfect cell and four of the defect's structures in DD-RSH-CAM, on the same lattice. The perfect cell's atoms moved by up to 0.08 Å, which gained 1.75 eV, and the defect's structures were given the same moves beforehand. The valence-band top and the gap of 6.19 eV are DD-RSH-CAM's by our DFT code for the crystal's own cell, whose atoms were relaxed likewise, but on a k-mesh and with its symmetry kept. That widened the gap by 0.16 eV. DD-RSH-CAM's share of exact exchange falls from 100% at short range to 20% at long range, which is the inverse of the crystal's electronic permittivity, and is half way between at 0.3 Å. Where a band edge is made of d levels whose shell isn't full, DD-RSH-CAM's gap can be far too wide: by 1 to 3 eV in the monoxides from MnO to NiO (Liu et al., 2020, J. Phys.: Condens. Matter 32, 015502). In our tests it is 0.7 eV too wide in TiO₂, whose shell is empty, and in LiCoO₂, whose cobalt has no moment, it is 6.5 eV where HSE06 gives 4.2.", "At each structure's end our DFT code searched for a lower electronic state, with the net spin free. The atoms were held in that search, so it can miss a state that is lower only once they have moved. For the states that count it found none more than 0.03 eV lower.", "With r²SCAN, VASP also relaxed the states that are stable or nearly so in a larger supercell, of 190 atoms whose images lie 13.7 Å apart, and corrected them likewise. That changed their energies by +0.14 eV at +4, +0.07 eV at +3 and +0.16 eV at +2. DD-RSH-CAM wasn't run in that cell, and its energies at those charges are given the same changes. Any other charge takes the change of the nearest one that was repeated without a trapped carrier. Where its own electron is spread and not trapped, that state takes the change of the one without it.", "As the Fermi level rises through the gap, the defect's charge seems to go from +4 to +3, then +2, then +1, then 0. (+4/+3) lies 4.80 eV above the valence-band top and 1.39 eV below the conduction-band bottom. (+3/+2) lies 5.35 eV above the valence-band top and 0.85 eV below the conduction-band bottom. (+2/+1) isn't settled: at a charge of +1, its electron might trap itself in so polar a crystal, and no distortion that would trap it was calculated. (+1/0) isn't settled: at a charge of +1, its electron might trap itself in so polar a crystal, and no distortion that would trap it was calculated. It isn't known whether the defect can turn negative.", "That puts (+4/+3) 0.95 eV below HSE06's conduction-band bottom. That study's energy at a charge of +3 isn't plain r²SCAN's, whose self-interaction tends to spread a carrier. The trapped electron's energy is taken from its orbital, as calculated in the same structure without that carrier. Not all of that study's levels are settled.", "At a charge of +4, it has 6 O at 1.92 to 2.06 Å, where Li had 6 O at 2.10 to 2.27 Å. At a charge of +3, with one unpaired electron and 68% of the atoms' spin on one Nb, it has 6 O at 1.92 to 2.07 Å, where Li had 6 O at 2.10 to 2.27 Å. At a charge of +2, it has 6 O at 2.03 Å, where Li had 6 O at 2.10 to 2.27 Å (of which 3 O are now 3.71 Å away), and lies 1.7 Å off the site.", "The defect's own relaxation in DD-RSH-CAM gained 0.32 eV at +4, 0.47 eV at +3 and 0.18 eV at +2. With self-interaction taken out, the study in r²SCAN traps an electron 0.95 eV from the conduction-band bottom, at a charge of +3. Methods can differ by half an eV or more on such a carrier, even on one structure.", "At a charge of +3 the defect can capture a hole from the valence-band top, which frees 4.80 eV. The atoms then move, by 1.5 amu^½ Å in mass-weighted distance, and give 0.79 eV to phonons, so the emission peaks at 4.01 eV. Of that relaxation, 0.21 eV is the correction for the cell's size, mostly for the ions' polarisation beyond it. The motion and its forces are only those within the cell. By the forces that set off that motion, the phonons' mean energy is 96 meV, and so the Huang–Rhys factor is 8.2. That makes the band 0.65 eV wide at half its height in the cold, and 0.67 eV at 300 K. The two states' parabolas cross 5.1 eV up, which is the classical barrier to capture without light. Any error in DD-RSH-CAM's gap passes into these energies. Stiff modes rule the phonons' mean energy, so the Huang–Rhys factor is a lower bound. This isn't the light of a transition within Ta's own d or f shells, which wasn't calculated. This hybrid's light, as it's calculated here, wasn't checked against measurement.", "Where Ta has a partly filled d or f shell, its levels are less sure, since its starting structures and spins come from semilocal functionals, and a hybrid too can misplace such a shell."]}, "run_times": ["HSE06 single point, with a search for lower states, in our DFT code, 2 runs (80 atoms): 120 to 359 s each on 8 vCPUs (AMD EPYC).", "HSE06 relaxation, with a search for lower states, in our DFT code, 5 runs (80 atoms): 281 to 1,971 s each on 8 vCPUs (AMD EPYC, Intel Xeon).", "HSE06 band edges of the host in our DFT code (10 atoms): 14 s on 16 vCPUs (AMD EPYC).", "HSE06 relaxation of the host's own cell in our DFT code (10 atoms): 31 s on 8 vCPUs (AMD EPYC).", "HSE06 band edges of the host in our DFT code (10 atoms): 104 s on 8 vCPUs (Intel Xeon).", "DD-RSH-CAM single point, with a search for lower states, in our DFT code, 2 runs (80 atoms): 384 to 404 s each on 8 vCPUs (AMD EPYC, Intel Xeon).", "DD-RSH-CAM relaxation, with a search for lower states, in our DFT code, 5 runs (80 atoms): 386 to 7,921 s each on 8 vCPUs (AMD EPYC, Intel Xeon).", "DD-RSH-CAM band edges of the host in our DFT code (10 atoms): 30 s on 16 vCPUs (AMD EPYC).", "DD-RSH-CAM relaxation of the host's own cell in our DFT code (10 atoms): 57 s on 8 vCPUs (AMD EPYC).", "DD-RSH-CAM band edges of the host in our DFT code (10 atoms): 84 s on 8 vCPUs (Intel Xeon).", "HSE06 single point of a reference in our DFT code, 2 runs (1 atoms): 10 to 27 s each on 8 vCPUs (AMD EPYC).", "r²SCAN single point, with a search for lower states, in our DFT code, 4 runs (80 atoms): 29 to 119 s each on 8 vCPUs (AMD EPYC, Intel Xeon).", "r²SCAN single point of a reference in our DFT code, 2 runs (1 atoms): 3 to 4 s each on 8 vCPUs (AMD EPYC)."]}